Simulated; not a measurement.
{"formula": "Li2MgMn3O8", "space_group": "P4_332", "property": "electric field gradients and quadrupole couplings", "method": {"name": "r²SCAN+U (U = 1.7 eV on Mn)", "program": "dft", "known_error": "In our tests on 74 crystals, none a known magnet or with a U, 83 quadrupole couplings lay typically 10% from the measured ones, but small ones can be far off, and in four salts with nearly degenerate d orbitals Fe's Mössbauer splittings were mostly 1.6 to 3 times too large."}, "notes": ["The gradients are for atoms at rest. Vzz is the tensor's principal value of largest size. A coupling is the size of eQVzz/h, for the isotope's tabulated quadrupole moment Q (Stone, IAEA, INDC(NDS)-0833, 2021). A site's number counts its element's sites in the structure's order.", "The gradients are those of the magnetic state, whose order, uneven filling of the orbitals or slight distortion can give a site a gradient or an asymmetry that the structure's symmetry forbids. Where it makes a site's atoms differ, the largest is given. An NQR line leaves out the hyperfine field of that order, which would split it.", "The remaining notes are on the crystal's structure and ground state.", "In our tests on oxides, the gap in r²SCAN with a U missed measured ones by 0.5 eV on average, and was about as often too wide as too narrow.", "r²SCAN+U can choose the wrong magnetic order, or give one to a crystal that really has none."], "values": {"sites": {"Li": {"Vzz_1e21_V_per_m2": 0.045, "asymmetry": 0.0, "isotope": "7Li", "quadrupole_coupling_size_MHz": 0.044, "highest_NQR_line_MHz": 0.022}, "Mg": {"Vzz_1e21_V_per_m2": -1.22, "asymmetry": 0.0, "isotope": "25Mg", "quadrupole_coupling_size_MHz": 5.85, "highest_NQR_line_MHz": 1.75}, "Mn": {"Vzz_1e21_V_per_m2": -1.5, "asymmetry": 0.8, "Vzz_axis": "at 60° to its shortest bond (to O)", "isotope": "55Mn", "quadrupole_coupling_size_MHz": 12.0, "highest_NQR_line_MHz": 3.27}, "O1": {"Vzz_1e21_V_per_m2": -2.73, "asymmetry": 0.0, "isotope": "17O", "quadrupole_coupling_size_MHz": 1.69, "highest_NQR_line_MHz": 0.507}, "O2": {"Vzz_1e21_V_per_m2": -7.26, "asymmetry": 0.5, "isotope": "17O", "quadrupole_coupling_size_MHz": 4.49, "highest_NQR_line_MHz": 1.29}}}, "structure": {"cell": {"a": 8.181}, "sites": [["Li", "8c", 0.5032, 0.5032, 0.5032], ["Mg", "4a", 0.125, 0.125, 0.125], ["Mn", "12d", 0.125, 0.6198, 0.6302], ["O", "8c", 0.366, 0.366, 0.366], ["O", "24e", 0.0988, 0.8741, 0.1073]], "relaxed_in": "r²SCAN+U (U = 1.7 eV on Mn)", "starting_structure": "a calculated one from the Materials Project"}, "ground_state": {"method": "r²SCAN+U", "program": "dft", "energy_above_hull_meV_per_atom": 0, "magnetic_order": "ferromagnetic"}, "notes_on_the_results": {"notes": ["By Löwdin's projections, Mn's d orbitals hold 4.98 electrons, and dxy + dx²−y² − (dxz + dyz)/2 − dz² is 0.00, with z along the axis of Vzz. These counts move charge from anions to cations, so they compare only between sites with like neighbours, and to about 0.03 electron. A positive imbalance makes Vzz more positive, but uneven p orbitals, which aren't counted, often outweigh it."]}, "run_times": {"this_property": ["r²SCAN+U single point with electric field gradients (56 atoms, 128 k-points, spin-polarised): 48 s on 16 vCPUs (AMD EPYC).", "r²SCAN+U single point (56 atoms, 128 k-points, spin-polarised): 99 s on 16 vCPUs (AMD EPYC).", "Together these used 39 vCPU-minutes."]}}